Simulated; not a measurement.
{"formula": "Ba3ZnIr2O9", "space_group": "P6_3/mmc", "property": "Bader charges", "method": {"name": "r²SCAN, with Bader's analysis of the density", "program": "our DFT code", "known_error": "In our tests on over 100 crystals, our DFT code's and VASP's mean charges of an element differed by 0.01 e in the median, and by about 0.3 e at most, in perchlorates, where our DFT code's match a calculation with all the electrons."}, "notes": ["Sites are numbered by element in the order of the structure's list, and are given only where an element's atoms differ by 0.05 e or more.", "A Bader charge is not an oxidation state: in a salt it's usually smaller, and in an alloy it also counts how the atoms share the space.", "Our own script averages the atoms' charges, and gives any maximum of the density on a bond between two like atoms of a non-metal or metalloid to those atoms.", "The values leave out spin–orbit coupling.", "The remaining notes are on the crystal's structure and ground state.", "The magnetic orders were compared without spin–orbit coupling, which is strong on Ir, and can change which is lowest.", "r²SCAN can choose the wrong magnetic order, or give one to a crystal that really has none."], "caution": "The crystal's structure or ground state is in some doubt; see the notes after the results.", "structure": {"cell": {"a": 5.764, "c": 14.219}, "sites": [["Ba", "2b", 0, 0, 0.25], ["Ba", "4f", "1/3", "2/3", 0.0837], ["Zn", "2a", 0, 0, 0], ["Ir", "4f", "1/3", "2/3", 0.6607], ["O", "6h", 0.51, 0.02, 0.25], ["O", "12k", 0.1729, 0.3458, 0.5835]], "relaxed_in": "r²SCAN", "starting_structure": "a calculated one from the Materials Project"}, "values": {"mean_charges_e": {"Ba": 1.62, "Zn": 1.45, "Ir": 1.89, "O": -1.12}, "charges_of_unlike_sites_e": {"O1": -1.06, "O2": -1.15}, "mean_basin_volumes_Å3": {"Ba": 21.7, "Zn": 8.4, "Ir": 10.9, "O": 12.1}}, "ground_state": {"method": "r²SCAN", "program": "our DFT code", "energy_above_hull_meV_per_atom": 9, "magnetic_order": "antiferromagnetic"}, "notes_on_the_results": {"notes": ["The remaining notes are on the crystal's structure and ground state.", "Without a U, the gap in r²SCAN of a compound with moments on an open d shell can be several times too narrow.", "By the formula's charges, its Ir has four 5d electrons, and in an octahedron spin–orbit coupling usually leaves such an ion with no moment (J = 0). So the real crystal may well have no moments on Ir, and no order of them. In our tests K₂OsBr₆ and Ba₂YIrO₆ kept their moments even with the coupling, though both are really non-magnetic (Warzanowski et al., doi:10.1103/PhysRevB.108.125120, 2023; and Hammerath et al., arXiv:1707.06027, 2017)."]}, "run_times": {"this_property": ["Our DFT code, r²SCAN single point with Bader charges (60 atoms, 200 k-points, spin-polarised): 11 min on 16 vCPUs (AMD EPYC)."]}}